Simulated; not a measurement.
{"formula": "Hf6IrTe2", "space_group": "P-62m", "property": "orbital make-up of the electronic states", "method": {"name": "r²SCAN, with Löwdin's projections of the states", "program": "our DFT code", "known_error": "In our tests on 61 crystals, our DFT code and VASP agreed within 0.05 eV on a centre and 1 point on a share nine times in ten, but another choice of orbitals often changes a share by 10 to 60% of itself, and typically moves a centre by 0.1 eV, or by 0.3 for an early metal's d and 0.7 for a metal's p."}, "notes": ["Our DFT code projects the states on free atoms' orbitals, made orthogonal by Löwdin's method, and our own script averages over energy, so counts and shares are approximate.", "A shell's centre is the mean energy of the middle 80% of its filled states, over all its element's atoms, and its marks are the means around their 10% and 90% points. Its count includes its share of the bonds, so a formally empty shell has one too.", "Energies are from the Fermi level, and states are counted down to −12 eV, or −17 for Hf 5d, Te 5s and Te 5p. A shell may have gaps between its marks, so its centre is a mean and needn't be a level. Weight in a distant band can pull a mark far out, and the centre too.", "Densities of states are of both spins, and are converged to about 5%, except beside narrow peaks and in dips. Those at the Fermi level are averaged over about 0.1 eV, so beside a steep edge they take in its tail.", "The rest of the states lies in shells that aren't named, such as most elements' outer s, or in no orbital, as between the atoms. Most metals' empty p shells aren't projected on, so their neighbours' counts and shares take in part of that weight.", "These states are calculated without spin–orbit coupling, which would split Hf 5d, Ir 5d and Te 5p."], "structure": {"cell": {"a": 7.756, "c": 3.626}, "sites": [["Hf", "3f", 0.4033, 0, 0], ["Hf", "3g", 0.7514, 0, 0.5], ["Ir", "1a", 0, 0, 0], ["Te", "2d", "1/3", "2/3", 0.5]], "relaxed_in": "r²SCAN", "starting_structure": "a calculated one from the Alexandria database"}, "values": {"filled_shells": {"Hf 5d": {"electrons_per_atom": 3.2, "centre_eV": -2.41, "lower_mark_eV": -6.2, "upper_mark_eV": -0.5}, "Ir 5d": {"electrons_per_atom": 7.8, "centre_eV": -3.74, "lower_mark_eV": -4.4, "upper_mark_eV": -1.8}, "Te 5s": {"electrons_per_atom": 1.5, "centre_eV": -13.62, "lower_mark_eV": -14.2, "upper_mark_eV": -10.8}, "Te 5p": {"electrons_per_atom": 4.1, "centre_eV": -5.55, "lower_mark_eV": -7.1, "upper_mark_eV": -3.1}}, "states_at_the_fermi_level_per_eV_per_atom": 0.51, "mean_states_per_eV_per_atom_in_ranges_from_the_fermi_level": {"−1.5 to 0 eV": 0.71, "−0.3 to 0 eV": 0.5, "0 to 0.3 eV": 0.58, "0 to 1.5 eV": 0.78}, "shares_at_the_fermi_level_percent": {"Hf 5d": 84, "Ir 5d": 5, "Te 5p": 2, "Te 5s": 1, "the rest": 9}, "states_at_the_fermi_level_per_eV_per_atom_of_its_element": {"Hf 5d": 0.65, "Ir 5d": 0.23, "Te 5s": 0.012, "Te 5p": 0.04}}, "ground_state": {"method": "r²SCAN", "program": "our DFT code", "energy_above_hull_meV_per_atom": 41, "magnetic_order": "none"}, "notes_on_the_results": {"notes": ["Within 1.5 eV of the Fermi level the density of states, per eV and atom and averaged over about 0.1 eV, is highest (1.30) at +1.45 eV. Within 1.5 eV of the Fermi level it is lowest (0.49) at −0.15 eV."]}, "run_times": {"this_property": ["Our DFT code, r²SCAN single point with density of states (9 atoms, 360 k-points, 1,800-point k-mesh for the density of states): 49 s on 16 vCPUs (Intel Xeon)."]}}